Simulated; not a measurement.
{"formula": "InSb", "space_group": "F-43m", "property": "a dopant's or impurity's charge states, levels and formation energy", "of": {"defect": "interstitial Pt"}, "series": ["Guests between the atoms in InSb (F-43m)", "Pt between the atoms in different crystals"], "results": {"r²SCAN+rVV10": {"method": {"name": "r²SCAN+rVV10 supercell at one k-point, searched from several starting structures in PBEsol, corrected for its size, and set against HSE06's band edges, with the energies of the states that are stable or nearly so from a larger supercell of 128 atoms at four k-points", "program": "VASP 6.6.1 for the supercells and the alignment of the band edges, and our DFT code for the host's permittivities, gap in HSE06 and competing phases, with our own scripts for the search, the relaxations and the size correction", "known_error": "As it's run here, against 10 measured levels of interstitials (all in Si or Ge), this method was 0.08 eV off on average, or 7% of the gap (18% at worst), where guessing mid-gap is 27% off. Any that it didn't find in the gap (2) count as at its edge. That passed our mark. As it's run here, against 33 measured levels of 4d and 5d metals on a site (21 in Si or Ge), this method was 0.18 eV off on average, or 14% of the gap (35% at worst), and mostly too high, where guessing mid-gap is 26% off. Any that it didn't find in the gap (5) count as at its edge. That passed our mark. For impurities of all sorts it missed our pass mark in Ge, since it lacked over a fifth of the levels and it often mistook the change from one guest to another: 29 levels were 24% of the gap off on average, and mostly too high. The tests of the method as it's run here weren't blind: the calculation, and our rules for which values count, were refined after results on those cases had been seen, though nothing was fitted to them. Formation energies were checked only for 8 interstitial 3d metals in Si, and were 0.43 eV (16%) from measured ones on average, and mostly too low.", "formation_energies": "They are VASP's, all raised by 0.01 eV, which is our DFT code's difference from it on single points at a charge of 0, each with its own elements. That is because VASP's PAW files here are lighter."}, "values": {"host_band_gap_in_HSE06_eV": 0.36, "stable_charges": [0], "further_charges_may_be_stable": true, "transition_levels": [], "formation_energy_with_fermi_level_at_valence_band_top_eV": {"+3": 3.09, "+2": 2.47, "+1": 2.31, "0": 2.28}, "formation_energy_with_fermi_level_in_mid_gap_eV": 2.28, "growth_for_these_energies": {"favours_the_defect": "most", "chemical_potentials_from_elements_at_0_K_eV": {"Pt": -1.27}, "in_equilibrium_with": ["solid PtSb₂ from the Materials Project", "solid PtIn₂ from the Materials Project"]}}, "bader_charges": {"method": "Bader's partition of r²SCAN+rVV10's density in our DFT code, on VASP's structures and spins, in units of e. They are usually much smaller than formal charges.", "by_the_cell's_charge": {"0": {"guest": -0.78, "nearest_neighbours": [{"element": "In", "count": 3, "mean_charge": 0.59, "in_the_perfect_crystal": 0.53}, {"element": "Sb", "count": 3, "mean_charge": -0.4, "in_the_perfect_crystal": -0.53}]}}}, "second_code": {"method": "Our DFT code repeated the stable states in r²SCAN+rVV10 as single points on VASP's structures and spins, with its own PAW files and its own energies of the elements. It then searched each for a lower electronic state, with the spin free and the atoms held. The structures, the band edges, any change in a larger supercell and any hydrogen-like estimate are taken from the first calculation, so those aren't checked.", "formation_energy_from_the_elements_in_mid_gap": {"VASP_eV": 1.0, "dft_eV": 1.0, "difference_as_percent": 0.9}, "search_by_charge": {"0": "It found no state more than 0.05 eV lower."}}}, "HSE06": {"method": {"name": "HSE06 supercell at one k-point, with the atoms relaxed from where r²SCAN+rVV10 left them after a search in PBEsol, and corrected for its size, with r²SCAN+rVV10's changes of energy in a larger supercell of 128 atoms at four k-points", "program": "Our DFT code, after the semilocal runs in VASP 6.6.1, with our own scripts for the search, the relaxations and the size correction", "known_error": "As it's run here, against 9 measured levels of interstitials (all in Si or Ge), this method was 0.13 eV off on average, or 12% of the gap (28% at worst), where guessing mid-gap is 26% off. Any that it didn't find in the gap (2) count as at its edge. That missed our pass mark, since it lacked over a fifth of the levels. It gave no value for 1 more. As it's run here, against 33 measured levels of 4d and 5d metals on a site (21 in Si or Ge), this method was 0.12 eV off on average, or 10% of the gap (32% at worst), and mostly too high, where guessing mid-gap is 26% off. Any that it didn't find in the gap (6) count as at its edge. That passed our mark. For impurities of all sorts it missed our pass mark in Ge, since it lacked over a fifth of the levels and it often mistook the change from one guest to another: 30 levels were 24% of the gap off on average, and mostly too high. The tests of the method as it's run here weren't blind: the calculation, and our rules for which values count, were refined after results on those cases had been seen, though nothing was fitted to them."}, "values": {"host_band_gap_eV": 0.36, "stable_charges": [0], "further_charges_may_be_stable": true, "transition_levels": []}}, "DD-RSH-CAM": {"method": {"name": "DD-RSH-CAM supercell at one k-point, with the atoms relaxed from where r²SCAN+rVV10 left them after a search in PBEsol, and corrected for its size, with r²SCAN+rVV10's changes of energy in a larger supercell of 128 atoms at four k-points", "program": "Our DFT code, after the semilocal runs in VASP 6.6.1, with our own scripts for the search, the relaxations and the size correction", "known_error": "As it's run here, against 9 measured levels of interstitials (all in Si or Ge), this method was 0.23 eV off on average, or 20% of the gap (54% at worst), and mostly too high, where guessing mid-gap is 26% off. Any that it didn't find in the gap (2) count as at its edge. That missed our pass mark, since it lacked over a fifth of the levels. It gave no value for 1 more. As it's run here, against 31 measured levels of 4d and 5d metals on a site (21 in Si or Ge), this method was 0.17 eV off on average, or 13% of the gap (32% at worst), and mostly too high, where guessing mid-gap is 25% off. Any that it didn't find in the gap (6) count as at its edge. That passed our mark. It gave no value for 2 more. For impurities of all sorts it missed our pass mark in Ge, since it lacked over a fifth of the levels and it often mistook the change from one guest to another: 30 levels were 23% of the gap off on average, and mostly too high. The tests of the method as it's run here weren't blind: the calculation, and our rules for which values count, were refined after results on those cases had been seen, though nothing was fitted to them."}, "values": {"host_band_gap_eV": 0.44, "stable_charges": [0], "further_charges_may_be_stable": true, "transition_levels": []}}}, "agreement": "The functionals r²SCAN+rVV10, HSE06 and DD-RSH-CAM agree that this defect stays neutral, with no donor or acceptor level. Further charges may be stable in each. These results aren't independent: the hybrids start from r²SCAN+rVV10's structures and spins, or from each other's, and try no other charge, and r²SCAN+rVV10 takes HSE06's band edges.", "formation_energy_from_the_elements_in_mid_gap": {"about": "The guest comes from its element at 0 K, and any atom that it replaces returns to its own, so no compound limits their chemical potentials. The Fermi level is in the middle of HSE06's gap, and each method has its own lowest charge there. The elements have r²SCAN's structures and magnetic orders in each method, but for weak moments and moves worth under 0.05 eV, and any change that r²SCAN found in a larger supercell is added in each. Unless it's noted otherwise, the r²SCAN and rev-vdW-DF2 values are VASP's, shifted by our DFT code's difference from it on single points in r²SCAN. The HSE06 value comes from the same code and supercells as its levels, with no dispersion forces. The rev-vdW-DF2 value comes from single points in VASP on r²SCAN's structures and spins, at each charge within 0.5 eV of the lowest in r²SCAN. HSE06's and rev-vdW-DF2's formation energies haven't been checked against measurements. HSE06's value rests on elemental Pt, and a hybrid is poorly suited to a metal with partly filled d bands.", "r²SCAN+rVV10": {"program": "VASP, shifted towards our DFT code", "charge": 0, "energy_eV": 1.0}, "HSE06": {"program": "our DFT code", "charge": 0, "energy_eV": 0.71, "by_charge_with_fermi_level_at_valence_band_top_eV": {"0": 0.71}}, "rev-vdW-DF2": {"program": "VASP, shifted towards our DFT code", "charge": 0, "energy_eV": 1.05}, "agreement": {"on_the_sign": "they agree", "spread_eV": 0.34, "spread_as_percent_of_the_mean_size": 37}}, "explaining_quantities": {"about": "These are for the first supercell, and the charges that came out stable, except those whose energy is only an estimate. Each functional relaxes from the last one's structure, and stops once it's predicted to gain under 8 meV more (16 in r²SCAN, after its first step), so distances may be a few hundredths of an Å off its own minimum, or still the last one's. One k-point can split bonds that should be equal, by as much as 6% for a soft centre in a narrow gap, and so a splitting of that size doesn't show a real distortion. A guest's move off its site may be false too. Orbitals are Kohn–Sham ones at the supercell's one k-point, which misses the band edges, and count from that functional's own valence-band top with no correction for the cell's charge, so they aren't transition levels. The nearest atoms needn't all be bonded.", "host_band_edges_on_r²SCAN+rVV10's_structure_with_the_mean_potentials_aligned": {"r²SCAN+rVV10": {"valence_band_top_eV": 0.0, "conduction_band_bottom_eV": 0.11}, "HSE06": {"valence_band_top_eV": -0.2, "conduction_band_bottom_eV": 0.16}}, "host_static_permittivity_in_HSE06_principal_values": [16.0, 16.0, 16.0], "r²SCAN+rVV10": {"moments_and_shares": "within VASP's atomic spheres", "by_charge": {"0": {"no_atom_moved_in_this_functional": true, "nearest_atoms_Å": {"Sb": [2.74, 2.74, 2.74], "In": [2.75, 2.76, 2.78]}, "largest_move_of_a_host_atom_Å": 0.08, "the_cell's_moment_μB": 0, "highest_filled_orbital": {"eV": 0.01, "percent_on_the_guest": 14}, "lowest_empty_orbital": {"eV": 1.2, "percent_on_the_guest": 6}}}}, "HSE06": {"moments_and_shares": "Hirshfeld's and Voronoi's, in our DFT code", "by_charge": {"+1": {"is_settled": false, "nearest_atoms_Å": {"Sb": [2.71, 2.71, 2.75], "In": [2.79, 2.79, 2.79]}, "largest_move_of_a_host_atom_Å": 0.12, "the_cell's_moment_μB": 1, "moment_on_the_guest_μB": 0.13, "highest_filled_orbital": {"eV": -0.1, "percent_on_the_guest": 5}, "lowest_empty_orbital": {"eV": 0.24, "percent_on_the_guest": 12}}, "0": {"no_atom_moved_in_this_functional": true, "nearest_atoms_Å": {"Sb": [2.74, 2.74, 2.74], "In": [2.75, 2.76, 2.78]}, "largest_move_of_a_host_atom_Å": 0.08, "the_cell's_moment_μB": 0, "highest_filled_orbital": {"eV": -0.04, "percent_on_the_guest": 7}, "lowest_empty_orbital": {"eV": 1.55, "percent_on_the_guest": 3}}}}, "DD-RSH-CAM": {"moments_and_shares": "Hirshfeld's and Voronoi's, in our DFT code", "by_charge": {"+1": {"is_settled": false, "no_atom_moved_in_this_functional": true, "nearest_atoms_Å": {"Sb": [2.7, 2.71, 2.75], "In": [2.78, 2.78, 2.78]}, "largest_move_of_a_host_atom_Å": 0.11, "the_cell's_moment_μB": 1, "moment_on_the_guest_μB": 0.1, "highest_filled_orbital": {"eV": -0.09, "percent_on_the_guest": 4}, "lowest_empty_orbital": {"eV": 0.26, "percent_on_the_guest": 8}}, "0": {"no_atom_moved_in_this_functional": true, "nearest_atoms_Å": {"Sb": [2.74, 2.74, 2.74], "In": [2.75, 2.76, 2.78]}, "largest_move_of_a_host_atom_Å": 0.08, "the_cell's_moment_μB": 0, "highest_filled_orbital": {"eV": -0.04, "percent_on_the_guest": 6}, "lowest_empty_orbital": {"eV": 1.57, "percent_on_the_guest": 3}}}}}, "structure": {"host": {"relaxed_in": "r²SCAN+rVV10", "relaxed_by": "our DFT code", "cell": {"a": 6.521}, "sites": [["In", "4a", 0, 0, 0], ["Sb", "4c", 0.25, 0.25, 0.25]], "starting_structure": "a measured one from the Crystallography Open Database"}, "defect_in_r²SCAN+rVV10": {"supercell_vectors_Å": [[9.781, 0.0, -9.781], [0.0, 9.781, -9.781], [9.781, 9.781, 0.0]], "the_16_nearest_atoms_from_the_guest_by_charge_Å": {"0": [["Sb", 0.88, -0.84, 2.45], ["Sb", 0.86, 2.44, -0.88], ["Sb", -2.45, -0.86, -0.88], ["In", -0.74, -2.54, 0.75], ["In", 2.55, 0.76, 0.74], ["In", -0.75, 0.74, -2.57], ["Sb", -2.38, 2.38, 2.37], ["In", -4.03, 0.78, 0.76], ["In", -0.76, 4.04, 0.76], ["In", -0.76, 0.79, 4.04], ["In", 2.49, -2.48, -2.49], ["Sb", 0.88, -4.15, -0.88], ["Sb", 4.16, -0.87, -0.89], ["Sb", 0.88, -0.88, -4.17], ["Sb", -2.39, -4.11, 2.39], ["Sb", 4.13, 2.41, 2.38]]}}}, "notes": {"on all the methods": ["Charges from +4 to 0 were calculated, in a supercell of 54 atoms whose images lie 13.8 Å apart. There, at one mean-value k-point, away from Γ, VASP relaxed 107 defect structures with PBEsol, and then, with r²SCAN+rVV10, the best at each charge that the defect held. A relaxation stops, often at its first step in the second functional, once it is predicted to gain under 4 meV more in the first or 8 meV in the second (16 after its first step), and that gain is counted. One that runs out of steps may have up to 50 meV left. The size correction (after Kumagai and Oba) uses a static permittivity of 16.0, from our DFT code's perturbation theory with HSE06. That permittivity may not be converged. Of the structures in PBEsol, 84 began from random places, at charges of +3, +2, +1 and 0, and six of these came to no usable end. An earlier best structure at each such charge was also relaxed further in PBEsol, towards a tolerance of 0.2 meV. Where PBEsol left other forms near the best there, the lowest few were relaxed in r²SCAN+rVV10 too. That stage found no clearly lower state that is counted.", "Only its likeliest places and some random ones were calculated, so a lower one may have been missed.", "A guest that takes a host atom's site, and leaves that atom between the others, can count as this defect too, but the search often misses such forms. The values aren't compared with those of the two as separate defects, which may cost less.", "Only the nearest neighbours are listed, so longer bonds may be left out.", "Every value leaves out spin–orbit coupling. It is strong in the 5d shell of Pt, so any level or spin that involves that shell is less sure.", "The host was relaxed with its symmetry kept. On a coarser k-mesh that both codes took, VASP's gap with the supercell's PAW files differs from our DFT code's in HSE06 by +0.021 eV (+5.8%), and in DD-RSH-CAM by +0.098 eV (+22.5%). The conduction-band bottom is set by our DFT code's gap, so depths below it from VASP's cells would change by as much against VASP's own.", "DD-RSH-CAM's share of exact exchange comes from the electronic permittivity in HSE06, since r²SCAN nearly closes the gap, and wasn't made self-consistent. Fitted to the screening in the random-phase approximation on r²SCAN's bands, its inverse range is 1.12 Å⁻¹.", "Spin–orbit coupling closes the host's gap in r²SCAN, or nearly does, and may invert its bands, so that gap's change may understate how far the edges move.", "The search can still miss a lower structure. In 91 settled defects of a random sample, twelve further random starting structures at each charge that they held lowered the least energy at some Fermi level by over 0.1 eV in 11, in r²SCAN's first supercell. The median of those falls was 0.4 eV (17% of the gap), and the largest 1.9 eV. Counting unstable charges too, 27 of 424 states fell by over 0.1 eV. This record's search had one more round than was tested there, and how often that still misses a structure wasn't measured.", "To scale any error here, 0.1 eV is 28% of this crystal's gap in HSE06. The tests and other runs of ours that the methods' notes cite mostly used earlier builds of the programs."], "on r²SCAN+rVV10": ["Aligned by the mean electrostatic potential, HSE06's valence-band top lies 0.20 eV below r²SCAN+rVV10's, and its conduction-band bottom 0.05 eV above r²SCAN+rVV10's, whose gap is 0.11 eV with the supercell's settings. Spin–orbit coupling is left out, and may narrow that gap by up to a few tenths of an eV. Unless it is said below, a deep level stays put while those edges move, so its depth changes by that edge's shift.", "With r²SCAN+rVV10, VASP also relaxed the states that are stable or nearly so in a larger supercell, of 128 atoms whose images lie 18.4 Å apart, and corrected them likewise. That changed their energies by +0.08 eV at +2, +0.12 eV at +1 and +0.12 eV at 0. In that cell they and the perfect crystal were last relaxed with four k-points in place of one, which by itself changed their energies by up to 0.07 eV, except that a state with a trapped or a widely spread carrier kept one, and takes that change from a state without it. The results include those changes, while the structures are the first cell's. Any other charge takes the change of the nearest one that was repeated. Counting from the valence-band top, the first cell alone gave no level in the gap. A still larger cell might move the formation energy by up to as much again, either way.", "The defect is neutral at every Fermi level, with no level in the gap. No positive state was found to be stable in the gap (though the crossing (+1/0) lies only 0.03 eV inside the valence band).", "At a charge of 0, it has 3 Sb at 2.74 Å and 3 In at 2.76 Å.", "From its element at 0 K, whatever else that would form, it costs 1.27 eV less.", "Where Pt has a partly filled d or f shell, its levels are less sure, since r²SCAN misplaces such a shell. No run was made at a negative charge, since the search stops where PBEsol shows no level of the defect's own for more electrons, so such a state isn't ruled out. At a charge of +1 the defect misses being stable only because an empty level with a wide orbital is taken to move with the valence-band top. If that level is really the defect's own, the defect may turn positive in the gap after all.", "With the Fermi level at the valence-band top, the formation energy is 3.90 eV at a charge of +4. By these runs that charge is never stable, and in a larger cell the defect may not keep it.", "At a charge of +3, +2 and +1, where it isn't stable, the last carriers may be the band's own, which only so small a cell holds near the defect.", "The chemical potentials rest on energies at 0 K in r²SCAN+rVV10, by our DFT code, of the elements, the host and any competing phases, each relaxed within its symmetry and searched for lower magnetic states in small cells. Those phases were picked from lists of known and predicted crystals by earlier calculations and learned potentials' estimates, so one may have been missed. Unmeasured cells that seem to be only the host with a little of the guest weren't counted."], "on HSE06": ["Our DFT code then relaxed the perfect cell and six of the defect's structures in HSE06, on the same lattice but without dispersion forces. The perfect cell's atoms hardly moved. The valence-band top is the perfect cell's highest level, moved by HSE06's step from its k-point to the true top, and the gap of 0.4 eV is HSE06's by our DFT code. Spin–orbit coupling is left out, and may narrow that gap by up to a few tenths of an eV.", "A charge of +1 isn't counted, since its last carriers may belong to the host, and stay near the defect only in so small a cell. But it may be a real state of the defect.", "At each structure's end our DFT code searched for a lower electronic state, with the net spin free. The atoms were held in that search, so it can miss a state that is lower only once they have moved. For the states that count it found none more than 0.03 eV lower.", "With r²SCAN+rVV10, VASP also relaxed the states that are stable or nearly so in a larger supercell, of 128 atoms whose images lie 18.4 Å apart, and corrected them likewise. That changed their energies by +0.08 eV at +2, +0.12 eV at +1 and +0.12 eV at 0. In that cell they and the perfect crystal were last relaxed with four k-points in place of one, which by itself changed their energies by up to 0.07 eV, except that a state with a trapped or a widely spread carrier kept one, and takes that change from a state without it. HSE06 wasn't run in that cell, and its energies at those charges are given the same changes. Any other charge takes the change of the nearest one that was repeated.", "As the Fermi level rises through the gap, the defect's charge seems to go from +1 to 0. (+1/0) isn't settled, and came out 0.02 eV above the valence-band top and 0.34 eV below the conduction-band bottom. No negative state was found to be stable in the gap.", "Counting from the valence-band top, the study from r²SCAN+rVV10's energies, in the same gap, has no level in the gap.", "At a charge of +1, with one unpaired electron and 45% of the atoms' spin on one Pt and three Sb, it has 3 Sb at 2.71 to 2.75 Å and 3 In at 2.79 Å. At a charge of 0, it has 3 Sb at 2.74 Å and 3 In at 2.76 Å.", "In HSE06 some of the charge is in a band at a charge of +3, so that state is left out.", "The defect's own relaxation in HSE06 gained 0.01 eV at +4, 0.01 eV at +2, 0.01 eV at +1 and 0.00 eV at 0.", "Where Pt has a partly filled d or f shell, its levels are less sure, since its starting structures and spins come from semilocal functionals, and a hybrid too can misplace such a shell. No run was made at a negative charge, since the search stops where PBEsol shows no level of the defect's own for more electrons, so such a state isn't ruled out."], "on DD-RSH-CAM": ["Our DFT code then relaxed the perfect cell and six of the defect's structures in DD-RSH-CAM, on the same lattice but without dispersion forces. The perfect cell's atoms hardly moved. The valence-band top is the perfect cell's highest level, moved by DD-RSH-CAM's step from its k-point to the true top, and the gap of 0.4 eV is DD-RSH-CAM's by our DFT code. Spin–orbit coupling is left out, and may narrow that gap by up to a few tenths of an eV. DD-RSH-CAM's share of exact exchange falls from 100% at short range to 7% at long range, which is the inverse of the crystal's electronic permittivity, and is half way between at 0.4 Å.", "A carrier is widely spread in the hybrid. In so small a cell such a hole's exchange with itself and the size correction tend to make its level too deep, and it may really be shallow. The levels beside a charge of +1 aren't settled.", "A charge of +1 isn't counted, since its last carriers are probably the band's own, which only so small a cell holds near the defect.", "At each structure's end our DFT code searched for a lower electronic state, with the net spin free. The atoms were held in that search, so it can miss a state that is lower only once they have moved. For the states that count it found none more than 0.03 eV lower.", "With r²SCAN+rVV10, VASP also relaxed the states that are stable or nearly so in a larger supercell, of 128 atoms whose images lie 18.4 Å apart, and corrected them likewise. That changed their energies by +0.08 eV at +2, +0.12 eV at +1 and +0.12 eV at 0. In that cell they and the perfect crystal were last relaxed with four k-points in place of one, which by itself changed their energies by up to 0.07 eV, except that a state with a trapped or a widely spread carrier kept one, and takes that change from a state without it. DD-RSH-CAM wasn't run in that cell, and its energies at those charges are given the same changes. Any other charge takes the change of the nearest one that was repeated.", "As the Fermi level rises through the gap, the defect's charge seems to go from +1 to 0. (+1/0) isn't settled, and came out 0.03 eV above the valence-band top and 0.41 eV below the conduction-band bottom. No negative state was found to be stable in the gap.", "Counting from the valence-band top, the study from r²SCAN+rVV10's energies, in HSE06's gap of 0.4 eV, has no level in the gap.", "At a charge of +1, with one unpaired electron and 36% of the atoms' spin on three Sb and one Pt, it has 3 Sb at 2.70 to 2.75 Å and 3 In at 2.78 Å. At a charge of 0, it has 3 Sb at 2.74 Å and 3 In at 2.76 Å.", "The defect's own relaxation in DD-RSH-CAM gained 0.00 eV at +4, 0.01 eV at +3, 0.00 eV at +2, 0.00 eV at +1 and 0.00 eV at 0. At a charge of +1 a carrier has a wide orbital, which in so small a cell gains up to 0.11 eV too much by exchange with itself, so it may be bound that much less.", "Where Pt has a partly filled d or f shell, its levels are less sure, since its starting structures and spins come from semilocal functionals, and a hybrid too can misplace such a shell. No run was made at a negative charge, since the search stops where PBEsol shows no level of the defect's own for more electrons, so such a state isn't ruled out."]}, "run_times": ["HSE06 single point, with a search for lower states, in our DFT code (54 atoms): 862 s on 8 vCPUs (Intel Xeon).", "HSE06 relaxation, with a search for lower states, in our DFT code, 7 runs (54 to 55 atoms): 262 to 1,210 s each on 8 vCPUs (AMD EPYC, Intel Xeon).", "HSE06 band edges of the host in our DFT code (2 atoms): 27 s on 16 vCPUs (Intel Xeon).", "DD-RSH-CAM single point, with a search for lower states, in our DFT code (54 atoms): 407 s on 8 vCPUs (Intel Xeon).", "DD-RSH-CAM relaxation, with a search for lower states, in our DFT code, 7 runs (54 to 55 atoms): 383 to 1,724 s each on 8 vCPUs (AMD EPYC, Intel Xeon).", "DD-RSH-CAM band edges of the host in our DFT code (2 atoms): 105 s on 16 vCPUs (Intel Xeon).", "HSE06 single point of a reference in our DFT code (1 atoms): 9 s on 8 vCPUs (AMD EPYC).", "r²SCAN+rVV10 single point, with a search for lower states, in our DFT code, 2 runs (54 to 55 atoms): 125 to 261 s each on 8 vCPUs (Intel Xeon).", "r²SCAN+rVV10 single point of a reference in our DFT code (1 atoms): 4 s on 8 vCPUs (AMD EPYC)."]}